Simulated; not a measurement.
{"formula": "Ag2SiSe3", "space_group": "Cmc2_1", "property": "spin–orbit splittings at the band edges", "method": {"name": "r²SCAN with spin–orbit coupling", "program": "dft", "known_error": "In our tests on 11 semiconductors with no atom heavier than tellurium, r²SCAN's split-off energies were typically 5% under the measured ones (in Carrier and Wei, arXiv:cond-mat/0403409), while its gaps are usually too narrow, and its spin splittings have had only one test against measurement (Sakano et al., arXiv:1205.3005)."}, "notes": ["The bands, and so the gap, were made self-consistent with spin–orbit coupling, with no atom moved.", "Coordinates of k are in the reciprocal axes of the conventional cell.", "The remaining notes are on the crystal's structure and ground state.", "r²SCAN+rVV10 puts Cu's and Ag's filled d levels too high, so such a compound's gap is typically 0.6 to 1.1 eV too narrow, and can close."], "values": {"r²SCAN_gap_without_the_coupling_eV": 0.95, "r²SCAN_gap_with_the_coupling_eV": 0.93, "valence_top_at": "near k = (1, 0.11, 0)", "conduction_bottom_at": "Γ", "valence_spin_splitting_meV": 26, "valence_spin_splitting_coefficient_α_eV_Å": 0.15, "conduction_spin_splitting_meV": 0, "conduction_spin_splitting_coefficient_α_eV_Å": "under 0.05"}, "structure": {"cell": {"a": 11.922, "b": 7.333, "c": 6.635}, "sites": [["Ag", "8b", 0.1435, 0.1347, 0], ["Si", "4a", 0, 0.3433, 0.4625], ["Se", "4a", 0, 0.3645, 0.8232], ["Se", "8b", 0.1601, 0.2025, 0.3851]], "relaxed_in": "r²SCAN+rVV10", "starting_structure": "a calculated one, made by putting other elements into a structure from the Materials Project or the Crystallography Open Database and relaxing it with the learned potential PET-OMat"}, "ground_state": {"method": "r²SCAN+rVV10", "program": "dft", "energy_above_hull_meV_per_atom": 40, "magnetic_order": "none"}, "notes_on_the_results": {"notes": ["Without the coupling, neither edge is a threefold level that lies clear of the other bands, so no split-off energy is given.", "Spins at the valence edge: the band's two branches lie 26 meV apart. The edge lies 0.095 Å⁻¹ from the zone-boundary point k = (1, 0, 0), where time reversal makes them meet, and 9.5 meV higher than the band there. Near that point they part by 2αk, with a linear coefficient α of 0.15 eV Å along [0 1 0], 0.06 along [1 0 0], and next to nothing at right angles to both. The spins mix Rashba's pattern with Dresselhaus's. Their component along any one axis makes up at most 86% of their squared length, with each direction of k weighted by its splitting squared. Rashba's pattern makes up 16% of the spins' squared length, with the same weights.", "Spins at the conduction edge: the band's two branches lie within 1 meV of each other. Near Γ they have no splitting that is linear in k, or one with a coefficient under 0.05 eV Å. The fit gives about 0.033, which is too small to be resolved here.", "The remaining notes are on the crystal's structure and ground state.", "Another structure of this formula, one built by analogy with a form of Ag₂SiS₃, in space group P2_1/c, lies 18 meV per atom below the crystal."]}, "run_times": {"this_property": ["r²SCAN single point, 2 runs (12 atoms): 15 s (36 k-points) and 65 s (150 k-points) on 4 vCPUs (AMD EPYC).", "r²SCAN single point with band energies (12 atoms, 96 k-points, bands at 93 k-points): 32 s on 16 vCPUs (AMD EPYC).", "r²SCAN single point with band energies (12 atoms, 96 k-points, bands at 8 k-points): 27 s on 4 vCPUs (AMD EPYC).", "r²SCAN+SOC single point with band energies (12 atoms, 60 k-points, with a search for the band edges over many further k-points): 1.8 min on 16 vCPUs (AMD EPYC).", "Together these used 44 vCPU-minutes."]}}